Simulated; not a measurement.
{"formula": "Sr4Rh3O10", "space_group": "I4/mmm", "property": "magnetocrystalline anisotropy and orbital moments", "method": {"name": "r²SCAN with spin–orbit coupling, by second variation with a local stand-in for r²SCAN's exchange–correlation kernel in the spins' response", "program": "dft", "known_error": "On 20 ferromagnetic metals in our tests, given their measured structures and orders, it had the measured easy direction for 15 and the anisotropy constant within a factor of two for 10, but another order can reverse its sign."}, "notes": ["These values belong to the calculated collinear order, which may well not be the real one, and another order would have others.", "The finest k-mesh has 1,600 points, with 125 empty bands and a smearing of 0.1 eV.", "An element's sites are numbered as they come in the structure.", "The remaining notes are on the crystal's structure and ground state.", "Without a U, r²SCAN can turn an insulating oxide or halide with moments into a metal.", "r²SCAN can give a metal moments that are too large, or that the real one lacks, and can choose the wrong order."], "caution": "The crystal's structure or ground state is in some doubt; see the notes after the results.", "values": {"anisotropy_constant_MJ_per_m3": null}, "structure": {"cell": {"a": 3.908, "c": 28.491}, "sites": [["Sr", "4e", 0, 0, 0.2976], ["Sr", "4e", 0, 0, 0.4306], ["Rh", "2a", 0, 0, 0], ["Rh", "4e", 0, 0, 0.1421], ["O", "4c", 0, 0.5, 0], ["O", "4e", 0, 0, 0.0697], ["O", "4e", 0, 0, 0.212], ["O", "8g", 0, 0.5, 0.1393]], "relaxed_in": "r²SCAN", "starting_structure": "a calculated one from the Alexandria database"}, "ground_state": {"method": "r²SCAN", "program": "dft", "energy_above_hull_meV_per_atom": 51, "magnetic_order": "ferromagnetic", "kind_of_order_is_decided_in_this_method": false}, "notes_on_the_results": {"notes": ["None of the figures below is given as a value, since it is an oxide or a halide that comes out as a metal, which is often false and then spoils the anisotropy.", "Spin–orbit coupling is added to the collinear state by second variation. In r²SCAN the spin moments within atomic spheres are Rh1 0.72, Rh2 0.56, O1 0.17, O2 0.07, O4 0.15 μB. The net spin moment gives μ₀M = 0.18 T.", "The easy axis comes out as c. Spins at right angles to it, along a, cost 1.44 meV per magnetic atom more, so K = 3.18 MJ/m³, to within about 0.30 from the k-points and their smearing.", "Orbital moments within atomic spheres, in second variation, with the spins along c and then along a, and positive where parallel to the atom's spin: Rh1 0.097 and 0.070; Rh2 0.065 and 0.066; O1 0.005 and 0.009; O2 0.026 and 0.003; O3 0.006 and 0.002; O4 0.004 and 0.011 μB.", "The remaining notes are on the crystal's structure and ground state.", "The magnetic order is undecided, since the lowest states are too close to rank with confidence.", "The ground state leaves out spin–orbit coupling, which is strong on Rh, and can change or remove the moments, and with them the order and any gap."]}, "run_times": {"this_property": ["r²SCAN single point with force-theorem magnetic anisotropy, 2 runs (17 atoms, 200 k-points, spin-polarised): 59 s and 2.8 min (1,600-point k-mesh for the non-self-consistent bands) on 16 vCPUs (Intel Xeon).", "pymatgen, Ewald sums of magnetic dipoles: 1 s on 4 vCPUs (AMD EPYC).", "Together these used 61 vCPU-minutes."]}}